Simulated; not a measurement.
{"formula": "SnGeTe2", "space_group": "R3m", "property": "barrier to an ion's migration", "of": {"ion": "Sn", "charge": 2, "mechanism": "interstitial", "path": "the easiest that leads in all three directions"}, "method": {"name": "r²SCAN+rVV10 in a supercell, on paths from nudged elastic bands in the learned potential PET-MAD", "program": "The DFT code, with UPET 0.3.1 and ASE 3.30 for the paths", "known_error": "For insulators' own interstitials we have compared only four barriers with measurements, and plain r²SCAN was 0.2 to 0.4 eV too low for F in three fluorites, and 0.06 for Ag in AgBr; the highest of those barriers is about 1.0 eV."}, "notes": ["The barrier is the least energy, above the lowest form of one isolated interstitial, at which the hops that were found join into one network in three directions. The energy to make the interstitial, its binding to other defects, and zero-point motion are left out.", "The potential's own figures, the hops' lengths and the size corrections come from structures that the learned potential PET-MAD relaxed and DFT didn't. The potential was trained on r²SCAN, and has no notion of charge.", "Each energy has its own size correction, for the strain between the defect and its periodic copies, which the potential finds in a cell of 256 atoms.", "The search follows a limited number of forms and hops, and can miss a lower path.", "Fixed settings of the search for hops, unless a run says otherwise: BFGS relaxes the defect's forms to 0.015 eV/Å or for 150 steps, whichever comes first. Each hop is first relaxed halfway along, in up to 5 of the roomiest ways past the atoms in between. Only hops that may bear on a barrier, and a few more, get a band, by one of those ways. Another way gets one only if its middle lies below that band's top, so a lower way can be missed. A band starts with 5 to 9 images between its ends, and has springs of 1 eV/Å² and the improved tangent. FIRE moves it to 0.3 eV/Å or for 25 steps, and then, with its top image climbing and looser limits for the others, to 0.04 eV/Å or for 80 steps. A band that passes a resting place is split there. A top image that hasn't settled is then moved on its own, by BFGS. A hop is given up if its ends relax to other places, if over 0.12 eV/Å is left on its top image, or if an atom jumps over 2.2 Å between images. In a larger cell BFGS relaxes each form and saddle to 0.01 eV/Å or for 110 steps, with a saddle kept from moving along its unstable mode, or along its band if none is found. It counts as lost there if its fastest atom's distance to one of its 4 nearest neighbours changes by over 0.3 Å. Any band still running 120 minutes into the search is stopped, and so is any relaxation at 180 minutes.", "Fixed settings of the denser bands in PET-MAD: up to 12 hops that still have no saddle, and may decide the easiest path or the barrier that was asked for, get such bands from two starts, and keep the lower. Those have 7 to 35 images between their ends, whatever number the run has set, and springs of 5 eV/Å². FIRE moves them whole for up to 250 steps, and only then do their top images climb, by BFGS. They are given up 220 minutes into the search, and in this potential the search's other two limits on time are 180 minutes longer than usual.", "Fixed settings of DFT's correction of a hop: it takes up to 10 quasi-Newton steps, which start from the potential's force constants and move no atom over 0.2 Å. They end once the next is predicted to change the energy by under 0.02 eV, or 0.06 after the last that is allowed, and that change is added. A saddle whose first forces reach 0.15 eV/Å (rms) is also tested by a step off it, if any step is left.", "The values leave out spin–orbit coupling.", "The remaining notes are on the crystal's structure and ground state.", "With spin–orbit coupling a gap in r²SCAN+rVV10 is usually too narrow, so it needn't be nearer the real one than the gap without."], "caution": "Some of these results are doubtful; see the notes after them.", "structure": {"cell": {"a": 4.184, "c": 24.708}, "sites": [["Sn", "3a", 0, 0, 0], ["Ge", "3a", 0, 0, 0.1752], ["Te", "3a", 0, 0, 0.5974], ["Te", "3a", 0, 0, 0.7841]], "relaxed_in": "r²SCAN+rVV10", "starting_structure": "a calculated one from the Alexandria database"}, "values": {"barrier_in_all_three_directions_eV": 1.88, "hops_calculated_in_DFT": [{"between": "form E and form G", "length_Å": 1.57, "saddle_above_the_lowest_form_eV": 1.23}, {"between": "form C and form G", "length_Å": 2.49, "saddle_above_the_lowest_form_eV": 1.3}, {"between": "form F and form H", "atoms_move_by_Å": [2.51, 1.52], "saddle_above_the_lowest_form_eV": 1.88}], "energy_above_the_lowest_form_eV": {"form C": 0.0, "form A": 0.02, "form B": 0.21}, "neighbours_of_the_ion_that_moves_farthest": {"at_the_limiting_saddle": "3 Te at 2.93 Å, 3 Ge at 3.51 Å and 1 Sn at 2.86 Å", "nearest_other_atom_there": "Te at 4.12 Å", "nearest_Te_there_had_they_not_moved": "2.44 Å", "nearest_Te_when_it_is_on_its_lattice_site": "3 at 2.96 Å"}, "size_correction_in_the_barrier_eV": -0.06, "by_the_learned_potential_alone": {"barrier_in_all_three_directions_eV": 1.59, "energies_along_the_limiting_hop_without_size_correction_eV": [1.24, 1.4, 1.58, 1.61, 1.71, 1.42, 1.36], "limiting_hop_bows_by_Å": 0.0}}, "ground_state": {"method": "r²SCAN+rVV10", "program": "dft", "energy_above_hull_meV_per_atom": 63, "magnetic_order": "none"}, "notes_on_the_results": {"notes": ["The supercell has 64 atoms and repeats every 12.7 Å, with the crystal's lattice held. The interstitial is made by adding Sn²⁺, against a uniform background charge, so no polaron goes with it. The crystal's gap is too narrow to tell whether the interstitial keeps that charge, or passes some of it to the bands.", "As the potential relaxes it, without DFT, the interstitial can rest in several forms. Form A is a pair of Sn atoms 2.82 Å apart, in place of one on a site of Sn. Form B, which is 0.14 eV higher, is spread out, with 3 Sn atoms off their sites in place of 2, whose sites span 4.18 Å. Form C, which is 0.09 eV higher, is at (0.00, 0.00, 0.40), with 3 Te at 2.92 Å, 3 Ge at 3.86 Å and 3 Sn at 3.07 Å. Form D, which is 1.10 eV higher, is at (0.19, 0.09, 0.50), with 3 Ge at 2.66 to 2.96 Å and 3 Te at 2.95 to 3.08 Å. Form E, which is 1.11 eV higher, is at (0.30, 0.60, 0.53), with 3 Ge at 2.82 to 2.90 Å and 4 Te at 2.88 to 3.23 Å. Form F, which is 1.12 eV higher, is at (0.52, 0.26, 0.43), with 1 Ge at 2.69 Å, 3 Te at 2.91 to 3.21 Å and 1 Sn at 2.95 Å. Form G, which is 1.20 eV higher, is at (0.13, 0.27, 0.49), with 2 Ge at 2.70 Å and 2 Te at 2.78 to 3.17 Å (1 atom of Te has moved 1.1 Å). Form H, which is 1.19 eV higher, is a pair of Sn atoms 3.55 Å apart, in place of one on a site of Sn.", "The potential's figures are counted from its own lowest form, which it puts 0.10 eV below the one that is lowest in r²SCAN+rVV10.", "The path also needs 2 other kinds of hop, with lower saddles, which this calculation left to the potential. As the potential relaxes it, form E has equivalent places 0.4 Å apart, which the search counts as one. No saddle was sought for the step between them, so if the path needs that step, the barrier may be higher.", "On the potential's interstitial and saddle, r²SCAN+rVV10 found forces of 0.11 eV/Å (rms). Relaxing them in r²SCAN+rVV10 moved atoms by up to 0.19 Å. That took 1 step for the interstitial and 1 step for the saddle.", "Of 40 candidate hops, the potential has a finished band for 30. The search dropped 10 of the 40 beforehand, for lying over about 5 eV halfway or for sliding to another resting place. With no correction for the cell's size, it has the limiting hop's top at 1.71 eV. The lowest hops that this calculation left to the potential are one from form A to form B, of 1.11 Å, with its top at 0.18 eV; one from form C to form A, in which 2 atoms move together, by 1.60 and 1.34 Å, at 0.40 eV; one from form A to form A, in which 3 atoms move together, by 1.66, 1.60 and 1.60 Å, at 0.54 eV.", "The easiest path, which crosses the crystal along a, or along a like direction in a separate row, takes 0.24 eV, by a calculation that rests partly on structures which only the potential relaxed.", "To the potential this lattice is squeezed, with a mean pressure of 0.6 GPa, which can shift its own values.", "In the supercell the potential has 0.18 eV for the saddle that limits its own easiest path, and on the same structures, with no atom moved, a second potential, PET-OMat, has 0.12 eV.", "The remaining notes are on the crystal's structure and ground state.", "Another structure of this formula, one from Alexandria in space group R-3m, lies 27 meV per atom below the crystal.", "In r²SCAN+rVV10, a gap as narrow as this crystal's is often half the real one, or less."]}, "run_times": {"this_property": ["The learned potential PET-MAD, relaxations and nudged elastic bands for an interstitial's hops, then single points of the smaller cell in PET-OMat (65 atoms, at least 30 paths, minima and saddles relaxed again with 257 atoms): 70 min on 16 vCPUs (AMD EPYC).", "The learned potential PET-MAD, finite-difference Hessian to precondition DFT's steps, 6 runs (65 atoms): 44 s to 1.9 min each on 4 vCPUs (AMD EPYC), summing to 8.8 min.", "r²SCAN+rVV10 single point, 12 runs (65 atoms, 4 k-points, charged cell): 12 to 29 s each on 16 vCPUs (AMD EPYC), summing to 4.0 min.", "Together these used 20 vCPU-hours."]}}